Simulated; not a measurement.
{"formula": "SiC", "space_group": "P6_3mc", "property": "point defect", "of": {"defect": "Mo on C's site", "site": ["C", "2b", "1/3", "2/3", 0.4381]}, "method": {"name": "HSE06 supercell at one k-point, with the atoms relaxed from where r²SCAN left them after a search in PBEsol, and corrected for its size, with r²SCAN's changes of energy in a larger supercell of 184 atoms", "program": "VASP 6.6.1, with our DFT code for the band gap and the permittivities, and pydefect 0.10.1 for the correction", "known_error": "Twelve levels of V to Ni in five semiconductors, none an oxide or halide, lay 0.2 eV too near the valence band on average and up to 0.75; those tests had no larger supercell, no relaxation in the hybrid and no 4d or 5d guest. This method failed a later check on impurities of many sorts, though it would have passed without the cases in Ge. It missed 11 of 52 measured levels, and we allowed at most a fifth. With each missed one put at a band edge, it was off by 17% of the gap on average, and a guess of mid-gap by 24%. That leaves out 54 more, which it hadn't settled or hadn't been run for. Of the 33 in hosts other than Ge it missed 2, and was off by 9%, against that guess's 24%."}, "notes": ["Where Mo has a partly filled d or f shell, its levels are less sure, since its starting structures and spins come from semilocal functionals, and a hybrid too can misplace such a shell.", "No charge more positive than +3 was calculated, though it may reach one, so a level may be missing. Each charge's spin was chosen at a k-point that splits degenerate levels, and in PBEsol unless another came close there, so a higher one may be the true one. Only the nearest neighbours are listed, so longer bonds may be left out. An element's sites are numbered in the order in which the structure lists them.", "The remaining notes are on the crystal's structure and ground state.", "A crystal with this formula and space group has been made, but this one began from another, predicted structure, and needn't have the same arrangement of atoms.", "The gap in r²SCAN is typically 20 to 30% too narrow, by our tests."], "caution": "Some of these results are doubtful; see the notes after them.", "structure": {"cell": {"a": 3.078, "c": 10.076}, "sites": [["Si", "2a", 0, 0, 0], ["Si", "2b", "1/3", "2/3", 0.2501], ["C", "2a", 0, 0, 0.1874], ["C", "2b", "1/3", "2/3", 0.4381]], "relaxed_in": "r²SCAN", "starting_structure": "a calculated one from the Alexandria database"}, "values": {"host_band_gap_eV": 3.14, "stable_charges": [3, 2, 1, 0, -1], "further_charges_may_be_stable": true, "transition_levels": [{"charges": "+3/+2", "above_valence_band_eV": 0.41, "below_conduction_band_eV": 2.73}, {"charges": "+2/+1", "above_valence_band_eV": 1.24, "below_conduction_band_eV": 1.9}, {"charges": "+1/0", "above_valence_band_eV": 1.71, "below_conduction_band_eV": 1.44}, {"charges": "0/-1", "above_valence_band_eV": 3.03, "below_conduction_band_eV": 0.12}], "capture_of_a_carrier": {"charge_before": 0, "captures": "hole", "zero_phonon_line_eV": 1.71, "relaxation_energy_eV": 0.3, "mean_phonon_energy_meV": 75, "huang_rhys_factor": 3.9, "classical_barrier_to_nonradiative_capture_eV": 1.67, "emission_peak_if_radiative_eV": 1.41, "emission_width_at_300_K_eV": 0.37}}, "ground_state": {"method": "r²SCAN", "program": "our DFT code", "energy_above_hull_meV_per_atom": 0, "magnetic_order": "none"}, "notes_on_the_results": {"notes": ["Charges from +3 to −2 were calculated, in a supercell of 96 atoms whose images lie 10.1 Å apart. There, at one mean-value k-point, away from Γ, VASP relaxed 54 defect structures with PBEsol, and then, with r²SCAN, the best at each charge that the defect held. A relaxation stops, often at its first step in the second functional, once it is predicted to gain under 4 meV more in the first or 8 meV in the second, and that gain is counted. One that runs out of steps may have up to 50 meV left. The size correction (after Kumagai and Oba) uses a static permittivity of 9.8 to 10.4 by axis. Each of two sites of C had its own search through the charges. The numbers here are for the site C2, on which the defect costs least in r²SCAN, to within 0.05 eV, at a charge of 0.", "VASP then relaxed the perfect cell and six of the defect's structures in HSE06, on the same lattice. The perfect cell's atoms hardly moved. The valence-band top is the perfect cell's highest level, moved by r²SCAN's step from its k-point to the true top, and the gap of 3.1 eV is HSE06's by our DFT code.", "With r²SCAN, VASP also relaxed the states that are stable or nearly so in a larger supercell, of 184 atoms whose images lie 13.0 Å apart, and corrected them likewise. That changed their energies by −0.05 eV at +3, +0.01 eV at +2, 0.00 eV at +1, +0.05 eV at 0 and +0.04 eV at −1. HSE06 wasn't run in that cell, and its energies at those charges are given the same changes.", "As the Fermi level rises through the gap, the defect's charge goes from +3 to +2, then +1, then 0, then −1. (+3/+2) lies 0.41 eV above the valence-band top and 2.73 eV below the conduction-band bottom. (+2/+1) lies 1.24 eV above the valence-band top and 1.90 eV below the conduction-band bottom. (+1/0) lies 1.71 eV above the valence-band top and 1.44 eV below the conduction-band bottom. (0/−1) lies 3.03 eV above the valence-band top and 0.12 eV below the conduction-band bottom.", "Counting from the valence-band top, the study from r²SCAN's energies, in the same gap, has (+3/+2) at 0.57 eV; (+2/+1) at 1.30 eV; (+1/0) at 1.81 eV; (0/−1) at 3.02 eV.", "At a charge of +2, it has 5 Si at 2.19 to 2.45 Å and 4 C at 2.21 to 2.38 Å, where C had 4 Si at 1.89 Å (of which 1 Si is now 3.36 Å away), and lies 1.6 Å off the site. At a charge of +1, with one unpaired electron and 80% of the atoms' spin on one Mo, it has 5 Si at 2.20 to 2.62 Å and 4 C at 2.27 to 2.49 Å, where C had 4 Si at 1.89 Å (of which 1 Si is now 2.87 Å away), and lies 1.2 Å off the site. At a charge of +3, with one unpaired electron and 79% of the atoms' spin on one Mo, it has 4 C at 2.16 to 2.37 Å and 5 Si at 2.23 to 2.43 Å, where C had 4 Si at 1.89 Å (of which 1 Si is now 3.54 Å away), and lies 1.6 Å off the site. At a charge of 0, it has 3 Si at 2.19 to 2.23 Å and 4 C at 2.33 to 2.57 Å, where C had 4 Si at 1.89 Å (of which 1 Si is now 2.67 Å away), and lies 1.1 Å off the site. At a charge of −1, with one unpaired electron and 44% of the atoms' spin on one Si and one Mo, it has 6 Si at 2.23 to 2.67 Å and 4 C at 2.35 to 2.52 Å, where C had 4 Si at 1.89 Å, and lies 1.1 Å off the site.", "At a charge of −2 it can rearrange, but the best such structure that was found misses being stable by 0.18 eV where it comes nearest: it has 3 Si at 2.17 Å and 3 C at 2.29 Å, where C had 4 Si at 1.89 Å (of which 1 Si is now 2.68 Å away), and lies 1.2 Å off the site.", "The defect's own relaxation in HSE06 gained 0.01 eV at +3, 0.01 eV at +2, 0.01 eV at +1, 0.01 eV at 0, 0.01 eV at −1 and 0.01 eV at −2.", "At a charge of 0 the defect can capture a hole from the valence-band top, which frees 1.71 eV. The atoms then move, by 1.5 amu^½ Å in mass-weighted distance, and give 0.30 eV to phonons, so the emission peaks at 1.41 eV. Of that relaxation, 0.10 eV is the correction for the cell's size, mostly for the ions' polarisation beyond it. The motion and its forces are only those within the cell. By the forces that set off that motion, the phonons' mean energy is 75 meV, and so the Huang–Rhys factor is 3.9. That makes the band 0.35 eV wide at half its height in the cold, and 0.37 eV at 300 K. The two states' parabolas cross 1.7 eV up, which is the classical barrier to capture without light. Any error in HSE06's gap passes into these energies. Stiff modes rule the phonons' mean energy, so the Huang–Rhys factor is a lower bound. This isn't the light of a transition within Mo's own d or f shells, which wasn't calculated. In our one test, HSE06 put the emission of C in GaN 0.6 eV too low.", "The levels on the other site are only for information, and are from r²SCAN's energies in the first supercell, counted from HSE06's valence-band top. On C1 it costs 0.03 eV less in mid-gap, and has (+3/+2) at 0.35 eV; (+2/+1) at 1.35 eV; (+1/0) at 1.98 eV; (0/−1) at 2.88 eV.", "HSE06 often makes so wide a gap too narrow, by a few tenths of an eV or, in the widest, by over 2 eV, so levels may lie further from one edge or both than is given, and one just inside the true gap may be missed.", "The functionals r²SCAN, HSE06 and DD-RSH-CAM agree that this defect can turn positive (a donor level) or negative (an acceptor level), and that it is stable at a charge of +3, +2, +1, 0 and −1. A level counts here however deep it is, and needn't dope the crystal. Further charges may be stable in each. Of the levels that can be compared, (+3/+2) differs most: r²SCAN, HSE06 and DD-RSH-CAM put it 18%, 13% and 17% of the way up their gaps, and differ by 5% of the gap. These results aren't independent: each hybrid starts from r²SCAN's structures and spins and tries no other charge, and r²SCAN takes HSE06's band edges.", "Across a series of dopants on C's site in this crystal, r²SCAN, HSE06 and DD-RSH-CAM mostly agree on the trend of the levels that all three give as values. Among 26 dopants, 612 pairs of those levels have the same charges and lie at least 5% of the gap apart in some functional, and all three put 551 of these pairs in the same order. That leaves out any level that one of them doesn't settle, on which they may agree less. On whether a dopant can turn positive, negative, both or neither anywhere in the gap, they agree for 20 of the 24 whose stable charges all three give."]}, "run_times": {"this_property": ["Our DFT code, r²SCAN single point (8 atoms, 192 k-points): 10 s on 4 vCPUs (Intel Xeon).", "Our DFT code, HSE06 single point with band energies (8 atoms, 192 k-points, bands at 2 k-points): 10 s on 16 vCPUs (Intel Xeon).", "Our DFT code, r²SCAN single point with band energies (8 atoms, 300 k-points, bands at 4 k-points): 7 s on 4 vCPUs (Intel Xeon).", "Our DFT code, r²SCAN DFPT Γ-point phonons, permittivity and Born charges with their ground state (8 atoms, 192 k-points, further k-points of its own for the field's response): 13 s on 16 vCPUs (Intel Xeon).", "pydefect, finite-size charge corrections, 60 runs: 2 to 3 s each on 4 vCPUs, summing to 2.1 min.", "Its runs, timed or not, include those on the perfect crystal, and the semilocal search for the defect's structures."]}}